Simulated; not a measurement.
{"formula": "Ba3Sn2", "space_group": "P4_32_12", "property": "point defect", "of": {"defect": "Sb on Sn's site"}, "method": {"name": "HSE06 supercell at one k-point, with the atoms held where r²SCAN left them after a search in PBEsol, and corrected for its size", "program": "VASP 6.6.1, with our DFT code for the band gap and the permittivities, and pydefect 0.10.1 for the correction"}, "notes": ["Charges from +1 to −1 were calculated, in a supercell of 80 atoms whose images lie 13.4 Å apart. There, at one mean-value k-point, away from Γ, VASP relaxed ten defect structures with PBEsol, and then, with r²SCAN, the best at each charge that the defect held. A relaxation stops, often at its first step in the second functional, once it is predicted to gain under 4 meV more in the first or 8 meV in the second, and that gain is counted. One that runs out of steps may have up to 50 meV left. The size correction (after Kumagai and Oba) uses a static permittivity of 27 to 28 by axis.", "Only the nearest neighbours are listed, so longer bonds may be left out.", "A shallow level's depth isn't the hybrid's own, since the model takes its mass and permittivity from the study in r²SCAN."], "caution": "Some of these results are doubtful; see the notes after them.", "structure": {"cell": {"a": 6.68, "c": 18.021}, "sites": [["Ba", "4a", 0.1765, 0.1765, 0], ["Ba", "8b", 0.0834, 0.3411, 0.386], ["Sn", "8b", 0.0851, 0.1723, 0.7974]], "relaxed_in": "r²SCAN", "starting_structure": "a calculated one from the Materials Project"}, "values": {"host_band_gap_eV": 0.75, "stable_charges": [1, 0], "further_charges_may_be_stable": true, "transition_levels": [{"charges": "+1/0", "above_valence_band_eV": 0.73, "below_conduction_band_eV": 0.02, "kind": "shallow donor"}]}, "ground_state": {"method": "r²SCAN", "program": "our DFT code", "energy_above_hull_meV_per_atom": 0, "magnetic_order": "none"}, "notes_on_the_results": {"notes": ["VASP then ran HSE06 on two of the defect's structures and on the perfect cell, with the atoms held. Those are the states that were stable in r²SCAN or might become so, and the hybrid hasn't tested any other charge. The valence-band top is the perfect cell's highest level, moved by r²SCAN's step from its k-point to the true top, and the gap of 0.8 eV is HSE06's by our DFT code. These values leave out spin–orbit coupling, which narrows the ground state's gap by 0.03 eV.", "As the Fermi level rises through the gap, the defect's charge goes from +1 to 0. (+1/0) is shallow: no deeper state of its electron was found, and a hydrogen-like model with a calculated band mass of 1 free-electron masses binds it by roughly 0.018 eV. No negative state was found to be stable in the gap.", "Counting from the valence-band top, the study from r²SCAN's energies, in the same gap, has (+1/0) shallow, about 0.018 eV from the conduction-band bottom by a hydrogen-like model.", "At a charge of +1, it has 1 Sn at 2.98 Å and 2 Ba at 3.57 Å, where Sn had 1 Sn at 2.97 Å and 2 Ba at 3.55 Å.", "In HSE06 some of the charge is in a band at a charge of 0, so that state is left out.", "At a charge of −1 the extra electrons spread widely from each of the search's usual starting structures that settled in PBEsol, whose conduction band lies too low. So four distorted starting structures were relaxed again at a k-point where that band lies 0.22 eV higher. None gave a settled structure with those electrons localised in the gap. A DX centre isn't ruled out.", "These further numbers aren't settled. A state at a charge of 0 isn't counted, since some of the charge is in a band. If it is counted, then by HSE06's own states, at +1 and 0, (+1/0) lies 0.10 eV below the conduction-band bottom. The energy of so spread an electron depends on the cell. At its one k-point, the perfect crystal's lowest empty level lies 0.03 eV above the conduction-band bottom, and the electron gains up to 0.04 eV by exchange with itself.", "The remaining notes are on the crystal's structure and ground state.", "At its size, the gap in r²SCAN is typically 20 to 40% too narrow, by our tests, and can be under half the real one."], "on_the_method": {"known_error": "Twenty donors' levels were 0.13 eV from measured ones on average, but the eight deeper than 0.1 eV were 0.3 off and the worst 1.2."}}, "run_times": {"this_property": ["Our DFT code, r²SCAN single point (20 atoms, 16 k-points): 16 s on 4 vCPUs (Intel Xeon 6975P-C).", "Our DFT code, r²SCAN single point (20 atoms, 50 k-points): 36 s on 4 vCPUs (Intel Xeon 6975P-C).", "Our DFT code, HSE06 single point with band energies (20 atoms, 16 k-points, bands at 4 k-points): 4.9 min on 32 vCPUs (AMD EPYC).", "Our DFT code, r²SCAN single point with band energies (20 atoms, 36 k-points, bands at 4 k-points): 48 s on 4 vCPUs (Intel Xeon 6975P-C).", "Our DFT code, r²SCAN DFPT Γ-point phonons, permittivity and Born charges with their ground state (20 atoms, 50 k-points, further k-points of its own for the field's response): 5.9 min on 16 vCPUs (AMD EPYC).", "pydefect, finite-size charge corrections, 10 runs: 2 to 3 s each on 4 vCPUs, summing to 21 s.", "Its runs, timed or not, include those on the perfect crystal, and the semilocal search for the defect's structures."]}}